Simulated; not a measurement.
{"formula": "InScO3", "space_group": "Ia-3", "property": "random alloy", "of": {"alloy": "(In1-xScx)2O3", "x": 0.5}, "method": {"name": "r²SCAN on a special quasirandom cell of 120 atoms, at 0 K and without the entropy of mixing; the gap is HSE06's without spin–orbit coupling, self-consistent on one k-point, plus what a dense mesh adds in the end members, and with degenerate band edges averaged", "program": "The DFT code, and icet 4.0 for the arrangement"}, "notes": ["The distances are means over each shared site's 6 nearest atoms.", "In is spread evenly over 2 kinds of site, though real atoms may prefer one.", "The formation energy is relative to hcp Sc (ferromagnetic in r²SCAN, unlike the real metal; the moments lower it by about 40 meV per atom), tetragonal In and O₂ molecules.", "Coordinates of k are in the reciprocal axes of the conventional cell."], "caution": "Some of these results are doubtful; see the notes after them.", "structure": {"cell": {"a": 10.006}, "sites": [[{"In": 0.5, "Sc": 0.5}, "8a", 0, 0, 0], [{"In": 0.5, "Sc": 0.5}, "24d", 0.2841, 0, 0.25], ["O", "48e", 0.0955, 0.1414, 0.6313]], "relaxed_in": "r²SCAN", "starting_structure": "one between the relaxed In2O3 and Sc2O3, both begun in the structure of In2O3, which is a measured one from the Crystallography Open Database"}, "values": {"band_gap_eV": 4.18, "band_gap_with_spin_orbit_eV": 4.18, "gap_type": null, "bowing_at_this_x_eV": null, "end_members_gaps_in_this_structure_eV": {"In2O3": 2.6, "Sc2O3": 5.69}, "mixing_energy_meV_per_atom": 25.4, "interaction_parameter_eV_per_shared_site": 0.254, "formation_energy_eV_per_atom": -2.829, "density_g_per_cm3": 5.51, "volume_Å3_per_atom": 12.52, "volume_above_vegards_law_percent": 0.3, "mean_nearest_neighbour_distances_Å": {"In–O": 2.18, "Sc–O": 2.13}}, "ground_state": {"method": "r²SCAN", "program": "dft", "energy_above_hull_meV_per_atom": 25}, "notes_on_the_results": {"notes": ["The valence top has only 43% of its weight near k = (0.13, 0, 0), unlike an end member's, so the gap counts as neither direct nor indirect. It may be narrower in a larger cell.", "The bowing has no value, since a band edge is unlike the end members'. Taken as they stand, the gaps would give −0.15 eV.", "The structure is the supercell's average, in In2O3's symmetry, and the atoms lie up to 0.09 Å from its sites. A learned potential took the relaxation's first steps, and DFT finished it.", "Another structure of this formula, one from OQMD in space group R-3, lies 12 meV per atom above the crystal."], "on_the_method": {"known_error": "In our tests on crystals other than halides to which it gave 4 to 6 eV, HSE06 missed 14 measured band gaps by 0.4 eV on average, nearly always too narrow, and 28 edges of absorption by as much, either way."}}, "run_times": {"this_property": ["The learned potential PET-MAD, first guess at the structure, which DFT may not use, 2 runs (40 atoms): 12 to 16 s each on 4 vCPUs (Intel Xeon).", "r²SCAN single point, 4 runs (40 atoms): from 11 s (24 k-points) to 43 s (3×3×3 k-mesh, spin-polarised) on 4 vCPUs, summing to 1.8 min.", "r²SCAN single point (40 atoms, 5×5×5 k-mesh): 3 s on one H100 GPU.", "r²SCAN single point, 2 runs (40 atoms): 9 s (5×5×5 k-mesh) and 25 s (3×3×3 k-mesh, spin-polarised) on 16 vCPUs.", "r²SCAN relaxation (40 atoms, 3×3×3 k-mesh, 6 steps): 6 s on one H100 GPU.", "r²SCAN relaxation, 4 runs: from 10 s (40 atoms, 3×3×3 k-mesh, 2 steps) to 4.4 min (120 atoms, 2×2×2 k-mesh, 5 steps) on 16 vCPUs (AMD EPYC), summing to 5.1 min.", "r²SCAN single point with band energies (40 atoms, 3×3×3 k-mesh, bands at 25 k-points): 3 s on one H100 GPU.", "r²SCAN single point with band energies, 4 runs (40 atoms): from 10 s (3×3×3 k-mesh, bands at 2 k-points) to 2.5 min (3 k-points, bands at 3 k-points) on 4 vCPUs, summing to 3.6 min.", "r²SCAN single point with band energies, 2 runs: 13 s (40 atoms, 3×3×3 k-mesh, bands at 25 k-points) and 11 min (120 atoms, 1 k-point, bands at 14 k-points) on 16 vCPUs.", "The learned potential PET-MAD, relaxations of the shaken end members, with the choice of their supercell (120 atoms): 47 s on 4 vCPUs (Intel Xeon).", "HSE06 single point with band energies (40 atoms, 3×3×3 k-mesh, bands at 3 k-points): 6.0 min on 32 vCPUs (Intel Xeon).", "HSE06 single point with band energies, 3 runs (40 atoms, bands at 3 k-points): from 1.7 min (3 k-points) to 2.5 min (3×3×3 k-mesh) on 16 vCPUs (Intel Xeon), summing to 6.1 min.", "icet and the learned potential PET-MAD, search for a special quasirandom structure, and its relaxation to start DFT from (120 atoms): 65 s on 4 vCPUs (Intel Xeon).", "r²SCAN+SOC single point with band energies, 2 runs (40 atoms, 3 k-points, bands at 3 k-points): 5.1 to 5.8 min each on 4 vCPUs (Intel Xeon).", "HSE06 single point with unfolded bands, 2 runs (120 atoms, 1 k-point): 17 min (bands at 2 k-points) and 28 min (bands at 1 k-point) on 16 vCPUs.", "Together these used 23 vCPU-hours and 11 s of an H100.", "Its runs, timed or not, include those on its pure end members."]}}